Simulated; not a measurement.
{"defect": "H in place of O", "place": "1.7 Å from the electrode's outer plane at interface 1", "stack": "amorphous HfO₂ between TaN(001) electrodes", "series": ["H in place of O, in a stack of amorphous HfO₂ between TaN(001) electrodes, by its depth", "Impurities in place of O at interface 1, in a stack of amorphous HfO₂ between TaN(001) electrodes, by the element", "H in place of O at the interface, for amorphous HfO₂ between electrodes, by the electrode"], "model": "The clean cell has 301 atoms and an area of 126 Å², with sides of 11.2 and 11.2 Å. It repeats the electrode and the oxide with no vacuum, so it's a shorted capacitor with two interfaces, whose outer planes of metal are 18.6 Å apart. The electrode is 5 atomic planes of stoichiometric rock-salt TaN(001). It has r²SCAN's lattice. The oxide has its exact formula, with no further oxygen for the electrode. So thin a glass lies partly in layers along the electrodes. The learned potential PET-MAD melted the oxide and cooled it over 19 ps to its bulk's density, with springs that kept the electrode whole and the layers from mixing. r²SCAN took the lowest of 3 such stacks, moved oxygen between its faces and its middle to let out a frozen charge, tried 28 local disturbances on it (none of the last round lowered it by over 0.06 eV), and relaxed its atoms and period. It is one model, and a real interface has many structures. A barrier comes from a straight line through the oxide's inner potentials, extended towards the metal, though in a glass they can bend. ", "method": "Plane-wave PAW DFT, with waves that fade out about a cutoff of 510 eV and end at 561, a shifted 2×2×1 k-mesh and 0.2 eV of Gaussian smearing, extrapolated to none. The meta-GGA r²SCAN relaxed all the atoms. The screened hybrid HSE06, the meta-GGA LAK and the GGA PBEsol are single points on its structures. Each functional's last run had a search for lower electronic states, and a free spin unless a note says otherwise. A hybrid gives the oxide the widest gap of these, and is the least suited to the metal. The learned potential PET-MAD relaxed 14 starts at this site. r²SCAN relaxed 3 of the resulting forms. Before r²SCAN's lowest form was chosen, another learned potential relaxed 64 distortions of the best so far, and r²SCAN relaxed 1 of the new forms that it gave. The lattice is the clean stack's. Every formation energy includes r²SCAN's step to a 4×4×1 mesh, which is +0.01 eV. The oxide's band edges are its bulk's in the same functional, lined up by the potential at its inner atoms. A glass's lie in the tails of its bands. The cell is neutral, so any charge on the defect comes from the electrodes, whose Fermi level sets it. Every value is for this cell's 8.0 × 10¹³ defects per cm², with no correction to a lone defect. Inside the oxide that density favours smaller charges, lowers a positive defect's levels and raises a negative one's. No value has vibrations or temperature.", "known_errors": "Against 10 measured barriers for electrons, in stacks with stoichiometric interfaces, HSE06 was 1.34 eV off on average (42% of their size), mostly too low. That failed our check, as it did no better between like cases than predicting no change. Against 8 measured barriers for electrons, in stacks with oxidised interfaces, HSE06 was 0.80 eV off on average (25% of their size), mostly too low. That failed our check, as it did no better between like cases than predicting no change. A defect's shift of the barrier had the measured sign in 9 of 9 cases in HSE06, as a median over sites, though 7 of those medians were under 0.1 eV. No formation energy or size of a shift was checked. Where this model's barriers differ from a real gate's, a defect inside the oxide can take another charge there, and its energy differs by about its charge times that. In r²SCAN, doubling the cell's area (at one k-point) lowered the formation energies of charged defects inside the oxide by 0.07 to 0.21 eV in HfO₂ (four cases, averaging 3.5% of their mean size) and by 0.4 to 0.5 eV in SiO₂ (three, 23%). It moved two in amorphous Al₂O₃ by −0.1 and +0.7 eV, the second of which had rebuilt the small cell's glass, and two at an interface by up to 0.06 eV. A harder search, from other random starts, agreed within 0.02 eV in 22 of 23 sampled cases, and lowered one O vacancy in a glass by 1.4 eV (23%). Both used only PET-MAD. Further starts from another learned potential lowered 5 of 50 cases by over 0.1 eV, by a median of 0.4 eV (19%) and up to 4.8, and the method says whether this case had those. No search annealed, so a lower form can still be missed, above all in a glass.", "conventions": "A formation energy exchanges atoms with H₂ molecules and O₂ molecules. Edges and peaks count from the Fermi level, and the near atoms' places from the defect, with z rising through the oxide from interface 1 to 2. The barrier runs from the Fermi level to the oxide's conduction edge. The bands' shift fades towards a far electrode because the two are shorted. The barrier's shift follows that of the bands back to the nearer interface, and a positive one raises the electrode's effective work function. A peak is one in the density of Kohn–Sham states on the oxide's atoms near the defect, between −5 and +2.8 eV, and isn't a charge transition level. An orbital of both spins that lay wholly on those atoms would count as two states.", "the_site_in_the_clean_stack_in_r²SCAN": [{"atom": "O193", "bonds_angstrom": ["Hf 2.20", "Hf 2.22", "Hf 2.22", "Ta 2.26"], "bader_charge": -1.39}], "formation_energy_eV": {"HSE06": 5.38, "LAK": 5.97, "r²SCAN": 5.7, "PBEsol": 5.13}, "shift_of_that_barrier_eV": {"HSE06": -0.18, "LAK": -0.17, "r²SCAN": -0.16, "PBEsol": -0.15}, "agreement_of_the_functionals": {"formation_energy": "the same sign in all, with a spread of 0.84 eV, or 15% of its mean size", "shift_of_the_barrier": "the same sign in all, with a spread of 0.03 eV, or 18% of its mean size"}, "relaxed_structure": {"r²SCAN": {"bonds_angstrom": {"H302": {"Ta125": 1.98, "Hf167": 2.13, "Hf164": 2.43}}, "new_bonds_between_host_atoms_angstrom": {"N121–Hf183": 2.28, "Hf167–O271": 2.42}, "broken_bonds_angstrom": {"Hf162–O271": 3.29, "Hf183–O250": 3.07}, "largest_move_of_a_host_atom_angstrom": {"within 5 Å": 0.87, "beyond": 0.33}, "near_atoms_angstrom": {"H302": [0.0, 0.0, 0.0], "Ta125": [0.14, -0.38, -1.94], "Hf167": [-1.88, -0.69, 0.72], "O271": [0.12, -1.23, 1.97], "Hf164": [0.85, 0.69, 2.17], "N122": [-2.02, -0.69, -1.56], "N114": [-0.38, 1.85, -1.95], "Hf183": [0.58, -2.66, 0.64], "O270": [-1.33, 0.74, 2.38], "O187": [1.87, 2.14, 0.28], "O261": [-2.49, 1.53, 0.18], "N113": [2.28, 0.21, -1.92], "N121": [0.47, -2.63, -1.64], "O182": [2.5, -2.07, 0.11], "O220": [-1.54, -2.93, 0.24], "O147": [0.22, 2.6, 2.07], "Ta118": [1.76, 2.36, -1.88]}}}, "electrons": {"HSE06": {"oxide_edges_nearest_the_defect_in_the_clean_stack_eV": {"valence": -4.27}, "those_edges_as_the_layer_of_defects_shifts_them_eV": {"valence": -4.34, "conduction": 1.21}, "peaks_that_it_adds_in_that_gap": "none found", "bader_electrons_gained_by_the_electrode": 0.52, "bader_charges": {"H302": -0.64, "Ta125": 1.75, "Hf167": 2.15, "Hf164": 2.73}, "their_changes_from_the_clean_stack": {"Ta125": -0.27, "Hf167": -0.11, "Hf164": -0.05}, "spin_on_the_near_atoms_muB": 0.0, "shift_of_the_oxide's_bands_eV_by_distance_from_that_interface": {"4 Å": -0.08, "7 Å": -0.14, "10 Å": -0.16, "12 Å": -0.11, "15 Å": -0.07}}, "LAK": {"oxide_edges_nearest_the_defect_in_the_clean_stack_eV": {"valence": -3.64}, "those_edges_as_the_layer_of_defects_shifts_them_eV": {"valence": -3.71, "conduction": 0.87}, "peaks_that_it_adds_in_that_gap": "none found", "bader_electrons_gained_by_the_electrode": 0.51, "bader_charges": {"H302": -0.69, "Ta125": 1.84, "Hf167": 2.16, "Hf164": 2.73}, "their_changes_from_the_clean_stack": {"Ta125": -0.25, "Hf167": -0.11, "Hf164": -0.05}, "spin_on_the_near_atoms_muB": 0.0, "shift_of_the_oxide's_bands_eV_by_distance_from_that_interface": {"4 Å": -0.07, "7 Å": -0.12, "10 Å": -0.15, "12 Å": -0.1, "15 Å": -0.07}}, "r²SCAN": {"oxide_edges_nearest_the_defect_in_the_clean_stack_eV": {"valence": -3.52}, "those_edges_as_the_layer_of_defects_shifts_them_eV": {"valence": -3.58, "conduction": 0.86}, "peaks_that_it_adds_in_that_gap": "none found", "bader_electrons_gained_by_the_electrode": 0.49, "bader_charges": {"H302": -0.65, "Ta125": 1.75, "Hf167": 2.13, "Hf164": 2.68}, "their_changes_from_the_clean_stack": {"Ta125": -0.25, "Hf167": -0.11, "Hf164": -0.05}, "spin_on_the_near_atoms_muB": 0.0, "shift_of_the_oxide's_bands_eV_by_distance_from_that_interface": {"4 Å": -0.07, "7 Å": -0.12, "10 Å": -0.14, "12 Å": -0.1, "15 Å": -0.07}}, "PBEsol": {"oxide_edges_nearest_the_defect_in_the_clean_stack_eV": {"valence": -3.16}, "those_edges_as_the_layer_of_defects_shifts_them_eV": {"valence": -3.21, "conduction": 0.68}, "peaks_that_it_adds_in_that_gap": "none found", "bader_electrons_gained_by_the_electrode": 0.47, "bader_charges": {"H302": -0.59, "Ta125": 1.64, "Hf167": 2.06, "Hf164": 2.56}, "their_changes_from_the_clean_stack": {"Ta125": -0.25, "Hf167": -0.1, "Hf164": -0.06}, "spin_on_the_near_atoms_muB": 0.0, "shift_of_the_oxide's_bands_eV_by_distance_from_that_interface": {"4 Å": -0.06, "7 Å": -0.11, "10 Å": -0.13, "12 Å": -0.09, "15 Å": -0.06}}}, "run_times": ["search of the defect's forms with the learned potential PET-MAD (301 atoms): 312 s on 16 vCPUs (AMD EPYC).", "relaxation with r²SCAN, 6 runs (301 atoms): 140 to 2,625 s each on 32 vCPUs (AMD EPYC, AMD EPYC 9755, Intel Xeon).", "single point with r²SCAN, 4 runs (301 atoms): 437 to 4,563 s each on 32 vCPUs (AMD EPYC, AMD EPYC 9755).", "relaxations with a learned potential, and not DFT (301 atoms): 12 s on one shared H100.", "single point with HSE06 (301 atoms): 314 s on one H200.", "single point with HSE06 (301 atoms): 414 s on one H100.", "single point with LAK, 2 runs (301 atoms): 1,322 to 7,012 s each on 32 vCPUs (AMD EPYC, AMD EPYC 9755).", "single point with PBEsol, 2 runs (301 atoms): 747 to 2,759 s each on 32 vCPUs (AMD EPYC, AMD EPYC 9755)."]}